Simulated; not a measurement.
{"formula": "Tl3CeU2Te6", "space_group": "C2/m", "property": "Bader charges", "method": {"name": "r²SCAN+rVV10, with Bader's analysis of the density", "program": "our DFT code", "known_error": "In our tests on over 100 crystals, our DFT code's and VASP's mean charges of an element differed by 0.01 e in the median, and by about 0.3 e at most, in perchlorates, where our DFT code's match a calculation with all the electrons."}, "notes": ["A Bader charge is not an oxidation state: in a salt it's usually smaller, and in an alloy it also counts how the atoms share the space.", "Our own script averages the atoms' charges, and gives any maximum of the density on a bond between two like atoms of a non-metal or metalloid to those atoms.", "The values leave out spin–orbit coupling.", "The remaining notes are on the crystal's structure and ground state.", "r²SCAN leaves the 4f electron of trivalent Ce at the Fermi level, which can make an insulator a metal. A partly filled 4f shell has several states in r²SCAN, and a calculation can end in one that is up to 0.1 eV per atom above the lowest.", "A partly filled 5f shell has several states in r²SCAN, and a calculation can end in one that is up to 0.1 eV per atom above the lowest, with another gap and another ranking of the magnetic orders.", "The ground state's moments on uranium are the spins alone, without the orbital moments that spin–orbit coupling brings. The real moments on uranium, and their order, may be quite different, or they may vanish.", "Beside the open 4f shell of trivalent Ce, Eu or Yb, the gap in r²SCAN+rVV10 usually opens at the 4f levels, and was 4 to 8 times too narrow in our tests on five oxides.", "With spin–orbit coupling a gap in r²SCAN+rVV10 is usually too narrow, so it needn't be nearer the real one than the gap without.", "r²SCAN+rVV10 can choose the wrong magnetic order, or give one to a crystal that really has none."], "caution": "The crystal's structure or ground state is in some doubt; see the notes after the results.", "values": {"mean_charges_e": {"Tl": 0.49, "Ce": 1.66, "U": 1.69, "Te": -1.08}, "mean_basin_volumes_Å3": {"Tl": 32.6, "Ce": 23.1, "U": 24.6, "Te": 43.9}}, "structure": {"cell": {"a": 7.864, "b": 13.623, "c": 8.504, "beta": 107.96}, "sites": [["Tl", "2a", 0, 0, 0], ["Tl", "4g", 0, 0.3339, 0], ["Ce", "2d", 0, 0.5, 0.5], ["U", "4h", 0, 0.167, 0.5], ["Te", "4i", 0.2374, 0, 0.7215], ["Te", "8j", 0.2424, 0.3319, 0.7228]], "relaxed_in": "r²SCAN+rVV10", "starting_structure": "a calculated one from the Alexandria database"}, "ground_state": {"method": "r²SCAN+rVV10", "program": "our DFT code", "energy_above_hull_meV_per_atom": 1, "magnetic_order": "antiferromagnetic"}, "notes_on_the_results": {"notes": ["The remaining notes are on the crystal's structure and ground state.", "The ground state's band edges weren't searched for again with spin–orbit coupling, so its gap with that may be too wide."]}, "run_times": {"this_property": ["Our DFT code, r²SCAN+rVV10 single point with Bader charges, with its SCF unconverged (24 atoms, 48 k-points, spin-polarised): 16 min on 16 vCPUs (Intel Xeon).", "Our DFT code, r²SCAN+rVV10 single point with Bader charges (24 atoms, 48 k-points, spin-polarised): 41 min on 32 vCPUs (Intel Xeon).", "Together these used 26 vCPU-hours."]}}